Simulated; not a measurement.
{"formula": "MgNi3Rh3P4", "space_group": "P-6m2", "property": "optical response and colour of a metal", "method": {"name": "r²SCAN", "program": "dft", "known_error": "In our tests on 21 metals, its reflectance near 633 nm missed the measured one by 4 percentage points in the median, but by 19 to 28 in copper, TiN and AuAl₂, and in an earlier test by 38 in VN."}, "notes": ["The spectrum is that of independent particles, without local fields or spin–orbit coupling. The free electrons' damping isn't calculated, but taken as 0.1 eV. The transitions between bands are smeared by 0.1 eV, and their lifetimes, which would smooth peaks and dips, are left out.", "A reflectance is a flat surface's at normal incidence, and the colour is that of its mirror reflection in daylight. They and ε are means over polarisations. The film is free-standing and has that mean ε, and the sunlight is AM1.5G. The sphere is far smaller than the wavelength, and a value for a range is a mean over photon energy.", "The lowest plasmon is taken as the first energy at which ε₁ rises through zero with an ε₂ under 2, or under 5 if that zero is sharp. The strongest peak of energy loss can lie far higher. Over 8 eV ε₁ often grazes zero, so the plasmon can be many eV wide, and another zero could have counted. Its energy hasn't been tested against measurement."], "structure": {"cell": {"a": 6.848, "c": 3.456}, "sites": [["Mg", "1a", 0, 0, 0], ["Ni", "3k", 0.1908, 0.8092, 0.5], ["Rh", "3j", 0.5289, 0.4711, 0], ["P", "1c", "1/3", "2/3", 0], ["P", "3k", 0.8204, 0.1796, 0.5]], "relaxed_in": "r²SCAN", "starting_structure": "a calculated one, made by putting other elements into a structure from the Materials Project or the Crystallography Open Database and relaxing it with the learned potential PET-OMat"}, "values": {"unscreened_plasma_energy_of_free_electrons_eV": 3.12, "least_unscreened_plasma_energy_over_polarisations_eV": 2.99, "polarisation_of_plasmon_and_onset": "along c", "lowest_plasmon_eV": 20.58, "interband_onset_eV": null, "reflectance_percent": {"450 nm": 46, "550 nm": 48, "633 nm": 47, "650 nm": 48}, "permittivity_at_633_nm": {"ε1": 3.5, "ε2": 17}, "interband_ε2": {"0.5 eV": 40, "0.75 eV": 40, "1 eV": 38, "1.25 eV": 31, "1.5 eV": 25, "2 eV": 17, "3 eV": 12, "5 eV": 8.8}, "colour_CIELAB": {"L*": 75, "a*": -1, "b*": 1, "C*": 1}, "sunlight_absorbed_by_an_opaque_piece_percent": 47, "daylight_through_a_10_nm_film_percent": 27, "width_of_hyperbolic_range_eV": 0.0, "absorption_of_a_small_sphere_in_water_um2_per_um3": {"400 to 700 nm": 15, "700 to 1350 nm": 5.3}, "mean_interband_ε2_from_800_to_2500_nm": 34}, "ground_state": {"method": "r²SCAN", "program": "dft", "energy_above_hull_meV_per_atom": 34, "magnetic_order": "none"}, "notes_on_the_results": {"notes": ["The free electrons' plasma energy is 3.12 eV (3.0 across c and 3.4 along c). The plasmon is given for light polarised along c, where the crystal conducts best. That polarisation's ε₁ first rises through zero at 0.72 eV, but with an ε₂ of 20 that is too damped to count as a plasmon. The lowest zero that is sharp, or has little loss, is the plasmon at 20.58 eV.", "For light polarised along c, the ε₂ of the transitions between bands is already over 1 at 0.3 eV, the lowest energy that is looked at, so no onset is given. A clear window, in which it stays under 1 just above the plasmon, is looked for only where the plasmon lies under 5 eV.", "At 633 nm, depending on the polarisation, it reflects 51% across c and 41% along c, a contrast of 10 points.", "The absorption of a small sphere of it in water has no strong, clear peak between 0.5 and 5 eV, but rises to 54 μm² per μm³ by 5 eV. The sphere's plasmon needs ε₁ near −3.5 and a small ε₂.", "From 2.40 eV to 3.23 eV, ε₁ is negative for one polarisation and positive for another, and that is the widest of several such stretches. But to count as hyperbolic it has to be larger in size than ε₂ in both, and no such range is 0.05 eV wide. Within that stretch it comes nearest at 2.92 eV, where ε is −1.4 + 13i across c and 7.1 + 11i along c."]}, "run_times": {"this_property": ["r²SCAN single point with independent-particle optics (11 atoms, 637 k-points, 143 bands, k·p interpolation between the k-points): 1.9 min on 4 vCPUs (AMD EPYC)."]}}